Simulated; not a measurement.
{"step": "CH3NHC* → CH2NHC* + H*", "face": "CoSi₂(111)", "about": "Part of a network of reactions for the thermal atomic layer deposition of CoSi2 on itself. The slab was cut from the crystal at rev-vdW-DF2's lattice (a = 5.349 Å), and is 10.7 Å thick, with its lowest 50% of atoms held and Si outermost. In rev-vdW-DF2 it had the lowest surface energy of 18 endings of 9 low-index faces that aren't polar, each in its smallest cell, at chemical potentials midway between those of the film's equilibria with its two neighbouring solids. In rev-vdW-DF2's tests of this slab with Cl, CO and an adatom, a finer k-mesh than the energies' moved an energy of adsorption by up to 0.02 eV (1.6%), a wider cell (where the site was the same) by 0.01 eV (1.2%), and more held layers by 0.09 eV (7.5%), where the percentages are of those energies' mean size.", "method": "Plane-wave PAW DFT in our DFT code. rev-vdW-DF2 made the structures and vibrations, from starts that learned potentials proposed, and r²SCAN+rVV10, optB88-vdW and RPBE are single points on those structures. optB88-vdW is close kin to rev-vdW-DF2, so their agreement shows little, and RPBE has no dispersion, so it binds large fragments too weakly. A star marks what is adsorbed. Each fragment is alone in its cell on a clean face, where a film that grows is crowded and rough. Energies are electronic, with no zero-point energy unless they say so. The slab is Co36Si72, with its lowest 54 atoms held, in a cell of 1.12 nm² by 27.5 Å, with a dipole correction. Its k-mesh is 2×2 shifted for structures and 3×3 shifted for energies, which are extrapolated from a Gaussian smearing of 0.2 eV. Each energy had a search for lower electronic states. rev-vdW-DF2's also tested for a magnet, and the other methods have spin only where it found one. Wavenumbers are with the slab held still, so by the reduced mass the stretch of a bond to one of its atoms is too low, by up to about half where that atom is much the lighter. Reactants and products are each at their lowest found, and apart, from runs that aren't among those timed here. Atoms count as bonded within 1.22 times the sum of their covalent radii plus 0.1 Å, and hollows of different stacking aren't told apart.", "search": "The learned potential PET-MAD began 18 scans and 40 guesses with the bonds half made, and refined the lowest, which it also tried at 24 other places. Another learned potential climbed from 32 copies of the lowest tops. DFT tried 2 of the lowest paths, and a lower one may exist. Moves between sites and conformers are taken to be faster than the step. One calculator jumped between all these structures, which is the likely cause of any warning on its trajectory's energy.", "known_errors": ["Against 15 barriers of small molecules on Ru, Rh, Ir and NiAl, derived from measurements (three are those of functionals that match molecular beams, one of them RPBE), the mean absolute error was 0.41 eV (46% of the mean size) in rev-vdW-DF2, 0.50 (55%) in r²SCAN+rVV10, 0.35 (39%) in optB88-vdW and 0.16 (18%) in RPBE. On average rev-vdW-DF2 put the 7 from the gas 0.56 eV (77%) too low, the 5 splittings on the surface 0.29 eV (31%) too low and the 3 recombinations 0.28 eV (22%) too high. In rev-vdW-DF2, 29 differences between them of over 0.2 eV (0.87 on average) were 58% off, and 86% had the right sign. So rev-vdW-DF2 missed our pass mark (0.2 eV and 25%, with differences under 50% off and 85% right in sign). RPBE met it. Trends between faces are barely tested. No measured case had a halogen, a precursor or a large ligand, or was on Mo or a silicide.", "A random 162 steps were searched again on PET-MAD alone, about three times as hard and from another seed. In rev-vdW-DF2 its top was over 0.1 eV lower (about 14% of a typical barrier) in 24, and that much higher in 11. Only 10 of the lower ones were converged saddles that lead to the products, and those were at most 0.5 eV lower.", "As a test of the program alone, VASP made r²SCAN+rVV10 single points on the same structures for 1099 steps of smaller fragments without spin. Its barriers differed from our DFT code's by a mean 0.004 eV (0.6% of their mean size), and by at most 0.03."], "outcome": "The top is a saddle that was converged on DFT's forces, with a negative curvature along its mode. DFT relaxations from its two sides gave the structures before and after it. Those could stop at 0.05 eV/Å, so either may be a shelf and no true minimum.", "top_above_the_reactants_eV": {"rev-vdW-DF2": 1.59, "r²SCAN+rVV10": 1.58, "optB88-vdW": 1.69, "RPBE": 1.78, "range": "0.20 eV, 12% of their mean size (0.11 eV without RPBE)"}, "reaction_energy_eV": {"rev-vdW-DF2": 0.09, "r²SCAN+rVV10": -0.05, "optB88-vdW": 0.14, "RPBE": 0.28, "range": "0.33 eV, 236% of their mean size (0.19 eV without RPBE)", "signs": "differ"}, "rates": {"about": "By transition-state theory, at kT/h over the highest in free energy of the top and the two sides, with no tunnelling, diffusion or count of equivalent paths. Where two fragments meet, a constant is per site, and is to be multiplied by both coverages. The adsorbate's atoms vibrate harmonically on a rigid slab, with imaginary modes and those under 50 cm⁻¹ raised to that, which understates the entropy of what is loosely bound.", "°C": [200, 300, 400], "forward": {"rev-vdW-DF2_zero_point_change_to_the_top_eV": -0.17, "rev-vdW-DF2_prefactor_over_the_top_at_300_°C_per_s": "6.6e+11", "log10_rate_constant_per_s": {"rev-vdW-DF2": [-3.3, -0.7, 1.2], "r²SCAN+rVV10": [-3.2, -0.5, 1.3], "optB88-vdW": [-4.4, -1.6, 0.5], "RPBE": [-5.3, -2.3, -0.2], "range": [2.1, 1.8, 1.5], "range_without_RPBE": [1.2, 1.1, 0.8]}}, "backward": {"rev-vdW-DF2_zero_point_change_to_the_top_eV": -0.05, "rev-vdW-DF2_prefactor_over_the_top_at_300_°C_per_s": "1.3e+13", "log10_rate_constant_per_s": {"rev-vdW-DF2": [-2.5, 0.3, 2.2], "r²SCAN+rVV10": [-3.7, -0.8, 1.4], "optB88-vdW": [-3.0, -0.1, 1.9], "RPBE": [-2.4, 0.4, 2.3], "range": [1.3, 1.2, 0.9], "range_without_RPBE": [1.2, 1.1, 0.8]}}}, "in_rev-vdW-DF2": {"apart": {"CH3NHC*": "C to 1 Co and 1 Si", "CH2NHC*": "C to 1 Co and 1 Si; C to 1 Si", "H*": "H to 1 Co and 1 Si"}, "along_the_path": {"before": {"eV_against_the_top_on_the_structures_mesh": -1.59, "parting_C4–H5_Å": 1.1, "bonded": "C to 1 Co and 1 Si"}, "top": {"eV_against_the_top_on_the_structures_mesh": 0.0, "parting_C4–H5_Å": 1.53, "bonded": "C to 1 Co and 1 Si; C to 1 Si; H to 1 Si"}, "after": {"eV_against_the_top_on_the_structures_mesh": -1.53, "parting_C4–H5_Å": 3.0, "bonded": "C to 1 Co and 1 Si; C to 1 Si; H to 1 Co and 1 Si"}}, "at_the_top": {"bonds_to_the_slab_Å": {"C1–Co(s)": [1.84], "C1–Si(s)": [1.85], "C4–Si(s)": [2.37], "H5–Si(s)": [1.71]}, "own_bonds_Å": {"C1–N2": 1.33, "N2–H3": 1.02, "N2–C4": 1.43, "C4–H6": 1.1, "C4–H7": 1.1}, "bader_charge_e": -0.97, "bader_charges_e": {"C1": -0.34, "N2": -1.15, "H3": 0.4, "C4": 0.16, "H5": -0.17, "H6": 0.08, "H7": 0.06}, "work_function_eV": {"clean": 5.15, "with_it": 4.18}, "d_band_centre_of_the_bonded_atoms_when_clean_eV": -1.26, "largest_move_of_a_slab_atom_Å": 0.19, "wavenumbers_cm-1": "1284i 107 197 242 316 436 465 603 616 692 902 969 1024 1140 1338 1384 1444 1474 2980 3054 3372", "structure_Å": "C1 0.00 0.00 1.07; N2 0.20 0.79 2.12; H3 1.04 0.66 2.69; C4 -0.46 2.05 2.22; H5 0.16 2.84 1.06; H6 -1.54 1.98 2.39; H7 0.01 2.72 2.96; Co(s) -0.93 0.13 -0.51; Si(s) 1.08 -1.14 0.11; Si(s) -1.00 2.32 -0.07"}}, "run_times": ["a search for a fragment's poses with the learned potential PET-MAD (115 atoms): 538 s on 16 vCPUs (AMD EPYC).", "a search for a step's saddles with the learned potential PET-MAD (115 atoms): 1,935 s on 16 vCPUs (Intel Xeon).", "rev-vdW-DF2 search for a saddle and its ends in our DFT code, with the learned potential PET-MAD choosing the steps (115 atoms): 1,194 s on 16 vCPUs (Intel Xeon).", "rev-vdW-DF2 relaxation of a slab in our DFT code (108 atoms): 32 s on 16 vCPUs (AMD EPYC).", "rev-vdW-DF2 single point on a slab in our DFT code, with a search for lower electronic states, 3 runs (108 to 115 atoms): 19 to 499 s each on 16 vCPUs (AMD EPYC).", "r²SCAN+rVV10 single point on a slab in our DFT code, with a search for lower electronic states, 2 runs (108 to 115 atoms): 115 to 684 s each on 16 vCPUs (AMD EPYC, Intel Xeon).", "optB88-vdW single point on a slab in our DFT code, with a search for lower electronic states, 2 runs (108 to 115 atoms): 45 to 59 s each on 16 vCPUs (AMD EPYC).", "RPBE single point on a slab in our DFT code, with a search for lower electronic states, 2 runs (108 to 115 atoms): 34 to 45 s each on 16 vCPUs (AMD EPYC).", "searches for saddles and their ends with a learned potential, and not DFT (115 atoms): 20 s on one shared H100.", "rev-vdW-DF2 force constants of an adsorbate by finite differences in our DFT code, 2 runs (115 atoms): 392 to 536 s each on 16 vCPUs (AMD EPYC)."]}